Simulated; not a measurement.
{"formula": "InSbS", "space_group": "C2/m", "property": "relaxed structure and formation energy", "method": {"name": "r²SCAN+rVV10", "program": "dft", "known_error": "On layered crystals in our tests, it missed measured formation enthalpies by 0.08 eV per atom and volumes by 1.9% on average. Its competing phases and elements may have used one too. Put on one zero, their energies agreed within 0.13 meV per atom in nine of ten, but about one magnetic run in fifty ended in another state."}, "notes": ["A learned potential took the relaxation's first steps, and DFT finished it. No distortion of lower symmetry was looked for, except any that an order of spins or orbitals brings, so the crystal may be unstable against one.", "The values with spin–orbit coupling rest on a further run, with no atom moved. All the others leave it out.", "The hull is built from a list of measured and predicted phases of these elements, in the same method. Most of those were relaxed by a learned potential and then loosely by DFT, which in a few left the potential's cell as it was.", "The formation energy is relative to fcc In, rhombohedral Sb and orthorhombic S₈.", "Without spin–orbit coupling, a narrow gap in r²SCAN+rVV10 of a compound of Sb, Te, Hg or Tl can be too wide as well as too narrow."], "structure": {"cell": {"a": 12.235, "b": 3.984, "c": 7.87, "beta": 112.81}, "sites": [["In", "4i", 0.176, 0, 0.1063], ["Sb", "4i", 0.1584, 0, 0.448], ["S", "4i", 0.3891, 0, 0.1122]], "relaxed_in": "r²SCAN+rVV10", "before_relaxation": {"source": "a calculated one from the Alexandria database", "space_group": "C2/m", "cell": {"a": 12.821, "b": 4.036, "c": 8.181, "beta": 113.07}, "sites": [["In", "4i", 0.1839, 0, 0.1108], ["Sb", "4i", 0.162, 0, 0.4412], ["S", "4i", 0.3845, 0, 0.1005]]}}, "values": {"formation_energy_eV_per_atom": -0.432, "energy_above_hull_meV_per_atom": 57, "cohesive_energy_eV_per_atom": 3.27, "band_gap_eV": 1.13, "gap_is_direct": false, "least_direct_gap_eV": 1.55, "density_g_per_cm3": 5.05, "volume_Å3_per_atom": 29.47, "magnetic_order": "none", "formation_energy_with_spin_orbit_eV_per_atom": -0.431, "band_gap_with_spin_orbit_eV": 1.07, "least_direct_gap_with_spin_orbit_eV": 1.42, "dimensions_of_bonding": 2, "is_polar": false, "nearest_neighbours_Å": {"In–S": 2.55, "In–Sb": 2.78}, "neighbours": {"In": "3 S (2 at 2.55 and 1 at 2.59 Å) and 1 Sb at 2.78 Å [InS₃Sb, with angles of 94, 103, 116 and 122°]", "Sb": "1 In at 2.78 Å and 2 Sb at 2.87 Å", "S": "3 In (2 at 2.55 and 1 at 2.59 Å)"}, "shortest_distances_of_other_pairs_Å": {"In–In": 3.52}, "lowest_mixture_of_other_formulas": [{"formula": "In2S3", "space_group": "I4_1/amd", "share_of_atoms": 0.556, "formation_energy_eV_per_atom": -0.772, "structure_is_from": "the Materials Project"}, {"formula": "InSb", "space_group": "F-43m", "share_of_atoms": 0.222, "formation_energy_eV_per_atom": -0.201, "structure_is_from": "the Materials Project"}, {"formula": "Sb", "share_of_atoms": 0.222}], "energy_above_that_mixture_meV_per_atom": 42}, "notes_on_the_results": {"notes": ["Through its 3 S, In shares edges with 2 In, and corners with 2 In (In–S–In 103°). That count leaves out Sb.", "The strongest bonds, judged by their lengths, form layers, and the shortest contact between those is S–S at 3.77 Å.", "The crystal lies 57 meV per atom above another structure of this formula, one from our own calculations in space group Pnma. That structure has a formation energy of −0.489 eV per atom and 27.7 Å³ per atom, and is listed with 12 atoms in its primitive cell. On its own mesh of k-points, that structure's gap is 1.2 eV in r²SCAN+rVV10.", "The relaxed crystal is itself among the listed phases, one from Alexandria.", "No moments survive from a start with parallel spins.", "The band gap is indirect, from the zone-boundary point k = (1, 0, −0.5) to a point near k = (0.5, 0, 0.17). The least direct gap lies at a point near k = (0.48, 0, 0.17). Here k is in the reciprocal axes of the conventional cell."]}, "run_times": {"relaxation_and_ground_state": ["The learned potential PET-MAD, first guess at the structure, which DFT may not use (6 atoms): 16 s on 4 vCPUs (Intel Xeon).", "r²SCAN+rVV10 single point, 2 runs (6 atoms): 6 s (36 k-points) and 9 s (60 k-points, spin-polarised) on 4 vCPUs (AMD EPYC).", "r²SCAN+rVV10 relaxation (6 atoms, 60 k-points, 10 steps): 20 s on 4 vCPUs (AMD EPYC).", "r²SCAN+rVV10 relaxation (6 atoms, 240 k-points, 7 steps): 14 s on 16 vCPUs (AMD EPYC).", "r²SCAN+rVV10 single point with band energies, 4 runs (6 atoms, 60 k-points): from 7 s (bands at 11 k-points) to 15 s (bands at 114 k-points) on 4 vCPUs (AMD EPYC), summing to 39 s.", "r²SCAN+rVV10+SOC single point with band energies (6 atoms, 36 k-points, bands at 12 k-points): 5 s on 16 vCPUs (AMD EPYC).", "Together these used 11 vCPU-minutes."]}}